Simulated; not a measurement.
{"formula": "CsGaMo2O8", "space_group": "P-3m1", "property": "effective masses", "method": {"name": "r²SCAN without spin–orbit coupling or phonons, as the bare bands' conductivity masses, averaged over each edge's carriers at 300 K", "program": "The DFT code and BoltzTraP2 26.3.1"}, "notes": ["A carrier's mass is the harmonic mean over directions.", "The distance to the next band is the least at one k-point, among the states within 0.1 eV of the edge.", "The remaining notes are on the crystal's structure and ground state.", "In a wide-gap oxide of Ti, V, Nb, Ta, Mo or W, the gap in r²SCAN is typically 0 to 15% below the measured edge of absorption, by our tests."], "caution": "Some of these results are doubtful; see the notes after them.", "structure": {"cell": {"a": 5.665, "c": 8.052}, "sites": [["Cs", "1a", 0, 0, 0], ["Ga", "1b", 0, 0, 0.5], ["Mo", "2d", "1/3", "2/3", 0.29], ["O", "2d", "1/3", "2/3", 0.0761], ["O", "6i", 0.1608, 0.8392, 0.3569]], "relaxed_in": "r²SCAN", "starting_structure": "a calculated one from the Open Quantum Materials Database"}, "values": {"electron_mass_mₑ": 4.3, "electron_masses_by_direction_mₑ": {"in the ab plane": 3.2, "along c": 14}, "electron_density_of_states_mass_mₑ": 8.2, "effective_density_of_conduction_states_at_300_K_per_cm3": 5.9e+20, "conduction_bottom_at": "M", "distance_to_the_next_conduction_band_eV": 0.09, "hole_mass_mₑ": 4.1, "hole_masses_by_direction_mₑ": {"in the ab plane": 3.0, "along c": 16}, "hole_density_of_states_mass_mₑ": 6.7, "effective_density_of_valence_states_at_300_K_per_cm3": 4.4e+20, "valence_top_at": "Γ", "distance_to_the_next_valence_band_eV": 0.03}, "ground_state": {"method": "r²SCAN", "program": "dft", "energy_above_hull_meV_per_atom": 0, "magnetic_order": "none"}, "notes_on_the_results": {"on_the_method": {"known_error": "We have no test on bands as narrow as its electrons' and holes', whose masses depend strongly on the functional, and whose real carriers often hop as small polarons."}}, "run_times": {"this_property": ["r²SCAN single point with band energies, 2 runs (12 atoms, 48 k-points): 9 s (bands at 1 k-point) and 18 s (bands at 38 k-points) on 4 vCPUs (Intel Xeon).", "r²SCAN single point with band energies, 4 runs (12 atoms, 48 k-points): from 8 s (bands at 229 k-points) to 13 s (bands at 320 k-points) on 16 vCPUs, summing to 44 s.", "BoltzTraP2, band interpolation and Boltzmann transport (12 atoms, 10 bands, 342 irreducible k-points): 15 s on 4 vCPUs (Intel Xeon).", "Together these used 15 vCPU-minutes."]}}